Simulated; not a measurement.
{"conductor": "NiAl (CsCl type)", "boundary": "Σ25 (534)[11-2] symmetric tilt boundary", "disorientation_deg": 51.7, "series": ["The resistance of grain boundaries in NiAl (CsCl type): symmetric tilt about [11-2]", "The resistance of the Σ25 (534)[11-2] symmetric tilt boundary in cubic conductors"], "method": "Landauer transmission at zero bias between two semi-infinite perfect crystals, from plane-wave PAW DFT in our DFT code, in r²SCAN, PBEsol and LAK (the meta-GGA of Lebeda, Aschebrock and Kümmel), all on one structure. The junction's potential comes from a slab of 268 atoms, with about 15 Å or more of each crystal, k-points that span 38 Å or more, a Gaussian smearing of 0.1 eV and no search for lower electronic states. The program then solved that slab again with Fermi–Dirac occupations at 300 K, on k-points that it chose for an error of 1% in the resistance (288 inequivalent ones in r²SCAN, where the table of runs counts the first run's). Each crystal's potential comes from a bulk run of its own. The plane waves fade out smoothly around 480 eV in r²SCAN, 360 eV in PBEsol and 570 eV in LAK. The conductance per area, G, is averaged over the electrons' energies at 300 K, with the atoms at rest, and is summed over 460 inequivalent k-points in r²SCAN, which the program refined. With G₁ and G₂ the perfect crystals' ballistic conductances, the specific resistance is 1/G − (1/G₁ + 1/G₂)/2, a formula that takes the arriving electrons' directions to be randomised. 1 fΩ m² is 10⁻¹⁵ Ω m².", "structure_found_by": "The clean boundary is flat, ordered and at 0 K. 3,271 trials on interatomic potentials, ranked by the learned potential PET-MAD, proposed its forms, at the crystal's own composition. r²SCAN relaxed the best in a periodic bicrystal, whose boundaries are about 12 Å apart, and this is the lowest that ended soundly, or the simplest that ties with it. It was then set between two perfect crystals at r²SCAN's lattice, which were held at the offset of that bicrystal's grains, and r²SCAN relaxed the 25 Å between them again, in a slab with about 7 Å or more of each.", "tests": "On 15 ordered grain boundaries in 11 conductors, 25 Å of each crystal in the slab changed the resistance by at most 0.5%. Relaxing a region about 10 Å thicker around each of those boundaries changed its resistance by at most 2%. As a second code, SIESTA with TBtrans repeated 200 of our smaller ordered boundaries in PBEsol, on the same structures and by the same formula. Of those, 95 had a guest, and 183 were drawn at random. It gave no result on 2 more. Our DFT code's whole resistance differed from SIESTA's by a median 1.3%, and by at most 20%.", "lab_check": "We found no usable measurement of the resistance of a boundary or fault in such a compound. On elemental metals' clean boundaries this method missed its lab check, as in earlier studies, since real polycrystals resisted up to several times as much.", "results": {"r²SCAN": {"specific_resistance_fOhm_m2": 0.554, "conductance_per_fOhm_m2": 0.6708, "perfect_crystal's_ballistic_conductance_per_fOhm_m2": 1.07, "percent_of_channels_reflected": 37.1, "program's_estimate_of_the_k_sum's_error_in_the_conductance_percent": 0.7}, "PBEsol": {"specific_resistance_fOhm_m2": 0.535, "conductance_per_fOhm_m2": 0.6804, "perfect_crystal's_ballistic_conductance_per_fOhm_m2": 1.07, "percent_of_channels_reflected": 36.4, "program's_estimate_of_the_k_sum's_error_in_the_conductance_percent": 0.7}, "LAK": {"specific_resistance_fOhm_m2": 0.582, "conductance_per_fOhm_m2": 0.6578, "perfect_crystal's_ballistic_conductance_per_fOhm_m2": 1.07, "percent_of_channels_reflected": 38.3, "program's_estimate_of_the_k_sum's_error_in_the_conductance_percent": 0.7}}, "range_across_methods_as_percent_of_their_mean": 8.4, "resistivity_that_one_such_boundary_across_a_line_every_10_nm_would_add_uOhm_cm": {"r²SCAN": 5.54, "PBEsol": 5.35, "LAK": 5.82}, "copper_calculated_likewise": {"boundary": "Σ5 (210)[001] symmetric tilt boundary", "specific_resistance_fOhm_m2": {"r²SCAN": 0.142, "PBEsol": 0.14, "LAK": 0.146}, "this_boundary's_over_that": {"r²SCAN": 3.9, "PBEsol": 3.8, "LAK": 4.0}}, "the_boundary": {"about": "In r²SCAN, for the clean boundary in the periodic bicrystal. A bond joins unlike atoms within 3.1 Å. An atom is disturbed if its neighbours lie, as a root mean square, over a tenth of the shortest bond from their places in either grain.", "lattice_constants_A": [2.864, 2.864, 2.864], "energy_J_m2": 1.181, "excess_volume_A3_per_A2": 0.29, "repeat's_area_A2": 58.0, "the_boundary's_plane_is": "no mirror or glide plane", "disturbed_atoms_per_nm2": 44.8, "net_bonds_missing_per_nm2": 19.0, "shortest_distances_A": {"bicrystal": {"Al–Al": 2.65, "Al–Ni": 2.3, "Ni–Ni": 2.39}, "bulk": {"Al–Al": 2.86, "Al–Ni": 2.48, "Ni–Ni": 2.86}}}, "its_electrons": {"method": "r²SCAN", "percent_reflected_at_0.15_eV_below_the_Fermi_level_at_it_and_0.15_eV_above": [38, 37, 37]}, "structure": {"repeat_in_the_plane_A": [[7.0148, 0.0, 0.0], [-2.3383, 8.267, 0.0]], "lower_crystal": {"fills_the_heights_below_A": 0.254, "vectors_A": [[-7.0148, 0.0, 0.0], [2.3383, -8.267, 0.0], [3.5074, -1.9841, 0.405]], "atoms_A": [["Ni", 1.13, 4.083, 6.127], ["Al", 1.13, 4.579, 8.557]]}, "atoms_between_A": [["Al", 5.807, 2.924, 0.46], ["Ni", 1.128, 7.058, 0.458], ["Al", 2.301, 0.943, 0.859], ["Ni", 4.636, 5.072, 0.858], ["Al", 3.466, 7.22, 1.266], ["Ni", 1.131, 3.085, 1.274], ["Al", -0.039, 5.235, 1.673], ["Ni", 4.638, 1.095, 1.676], ["Al", 3.474, 3.257, 2.074], ["Ni", -1.212, 7.389, 2.06], ["Al", -0.039, 1.269, 2.478], ["Ni", 2.295, 5.403, 2.483], ["Al", 1.127, 7.549, 2.882], ["Ni", 5.817, 3.413, 2.894], ["Al", 4.641, 5.568, 3.281], ["Ni", 2.306, 1.44, 3.282], ["Al", 1.135, 3.587, 3.708], ["Ni", 3.458, 7.719, 3.693], ["Al", 4.637, 1.602, 4.102], ["Ni", -0.032, 5.737, 4.103], ["Al", -1.208, 7.882, 4.475], ["Ni", 3.48, 3.761, 4.499], ["Al", 2.297, 5.897, 4.925], ["Ni", -0.045, 1.763, 4.906], ["Al", 5.815, 3.916, 5.322], ["Ni", 1.127, 8.046, 5.306], ["Al", 2.305, 1.94, 5.705], ["Ni", 4.648, 6.075, 5.692], ["Al", 3.453, 8.206, 6.138], ["Ni", 1.129, 4.075, 6.162], ["Ni", 4.642, 2.08, 6.533], ["Al", -0.034, 6.227, 6.552], ["Ni", 1.125, 0.118, 6.851], ["Al", 3.486, 4.254, 6.914], ["Al", -0.047, 2.248, 7.342], ["Ni", 2.277, 6.378, 7.386], ["Al", 3.457, 0.266, 7.739], ["Ni", -1.178, 4.384, 7.766], ["Al", 4.657, 6.564, 8.086], ["Ni", 2.316, 2.454, 8.119], ["Ni", 5.756, 0.441, 8.612], ["Al", 1.122, 4.572, 8.626], ["Al", 4.64, 2.588, 8.973], ["Ni", -0.011, 6.712, 9.053], ["Al", 1.134, 0.601, 9.23], ["Ni", 3.516, 4.761, 9.308], ["Ni", -0.096, 2.705, 9.8], ["Al", 2.272, 6.89, 9.833], ["Ni", 3.454, 0.801, 10.13], ["Al", -1.201, 4.889, 10.189], ["Ni", 4.677, 7.074, 10.388], ["Al", 2.314, 2.95, 10.495], ["Al", 5.71, 0.815, 11.254], ["Ni", 1.009, 5.093, 11.219], ["Ni", 4.641, 3.098, 11.445], ["Ni", 1.143, 1.14, 11.499], ["Al", -0.005, 7.345, 11.546], ["Al", 3.43, 5.288, 11.65], ["Al", -0.027, 3.06, 12.271], ["Ni", 3.548, 1.063, 12.721], ["Ni", 4.679, 7.466, 12.746], ["Ni", 2.317, 3.321, 12.77], ["Al", -1.187, 5.341, 12.943], ["Al", 2.325, 7.257, 13.25], ["Al", 1.283, 1.092, 13.799], ["Al", 4.624, 2.998, 13.964], ["Ni", 3.587, 5.23, 13.962], ["Ni", 0.033, 7.134, 14.114], ["Al", 1.197, 4.895, 14.341], ["Ni", 5.863, 0.885, 14.405], ["Al", 4.717, 7.032, 15.038], ["Ni", 2.425, 2.854, 15.126], ["Al", 3.572, 0.699, 15.268], ["Ni", -1.131, 4.856, 15.347], ["Al", 0.017, 2.695, 15.653], ["Ni", 2.32, 6.786, 15.709], ["Ni", 1.238, 0.577, 16.17], ["Al", 3.557, 4.67, 16.252], ["Ni", 4.745, 2.508, 16.471], ["Al", 0.034, 6.659, 16.547], ["Al", 5.879, 0.375, 16.908], ["Ni", 1.159, 4.503, 16.899], ["Ni", 4.73, 6.508, 17.402], ["Al", 2.398, 2.363, 17.422], ["Ni", 3.574, 0.19, 17.727], ["Al", -1.137, 4.331, 17.771], ["Ni", 0.021, 2.184, 18.126], ["Al", 2.371, 6.316, 18.163], ["Al", 1.225, 0.057, 18.584], ["Ni", 3.549, 4.188, 18.641], ["Al", 4.723, 2.027, 18.959], ["Ni", 0.047, 6.154, 18.973], ["Al", 1.198, 4.009, 19.372], ["Ni", 3.552, 8.143, 19.357], ["Al", 4.724, 6.006, 19.807], ["Ni", 2.389, 1.875, 19.811], ["Al", 1.217, 7.985, 20.18], ["Ni", 5.886, 3.848, 20.206], ["Al", 0.04, 1.7, 20.583], ["Ni", 2.371, 5.835, 20.598], ["Al", 3.547, 3.685, 21.024], ["Ni", -1.118, 7.831, 21.003], ["Al", 0.041, 5.671, 21.406], ["Ni", 4.724, 1.536, 21.404], ["Al", 3.553, 7.655, 21.804], ["Ni", 1.201, 3.518, 21.815], ["Al", 2.38, 1.369, 22.223], ["Ni", 4.72, 5.506, 22.225], ["Al", 5.883, 3.354, 22.625], ["Ni", 1.217, 7.483, 22.613], ["Al", 2.379, 5.339, 23.027], ["Ni", 0.034, 1.209, 23.027], ["Al", -1.126, 7.325, 23.43], ["Ni", 3.545, 3.185, 23.439], ["Al", 4.715, 1.037, 23.833], ["Ni", 0.041, 5.167, 23.833], ["Al", 1.208, 3.025, 24.241], ["Ni", 3.547, 7.156, 24.237], ["Al", 4.717, 5.011, 24.647], ["Ni", 2.377, 0.879, 24.645]], "upper_crystal": {"fills_the_heights_above_A": 24.847, "vectors_A": [[7.0148, 0.0, 0.0], [-2.3383, 8.267, 0.0], [-3.5074, 1.9841, 0.405]], "atoms_A": [["Ni", 3.547, 4.184, 18.57], ["Al", 3.547, 3.688, 21.0]]}}, "run_times": ["r²SCAN relaxation between two leads, in our DFT code (188 atoms): 25 s on one H200.", "r²SCAN transmission in our DFT code (268 atoms): 3,185 s on one H200.", "PBEsol transmission in our DFT code (268 atoms): 687 s on one H200.", "LAK transmission in our DFT code (268 atoms): 3,369 s on one H200."]}